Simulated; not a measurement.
{"formula": "Ti4TaC5", "space_group": "I4/m", "property": "shifts of the vibrations at Γ with pressure", "method": {"name": "harmonic modes at Γ, from force constants by perturbation theory in r²SCAN, in cells with 2% less and more volume, with the shape and atoms relaxed", "program": "The DFT code, with our own scripts for the modes and their slopes", "known_error": "In our only test on a metal, Sb, the slope was nearly twice the measured one, while in 14 insulators without moments, half of 62 measured slopes, all under 10 cm⁻¹ per GPa, were met within 0.4."}, "notes": ["A Grüneisen parameter is −d ln ν/d ln V, and a slope is that times the frequency over the bulk modulus, both at zero pressure and 0 K.", "In our tests on 20 non-magnetic metals in r²SCAN, 1.5 times the k-points along each axis changed the highest line's Grüneisen parameter by 3% or less in 18, and by 10 and 14% in the other two.", "In our tests, two codes' Grüneisen parameters differed by up to 0.15 for lines above 170 cm⁻¹, and mostly by up to 0.4 for those from 90 to 150, and none under 90 was compared.", "The k-points can move a metal's low modes far: in our tests a denser mesh raised one by half in one metal, and made a large imaginary one real in another.", "The values leave out spin–orbit coupling."], "caution": "Some of these results are doubtful; see the notes after them.", "structure": {"cell": {"a": 6.889, "c": 4.36}, "sites": [["Ti", "8h", 0.1986, 0.4009, 0], ["Ta", "2a", 0, 0, 0], ["C", "2b", 0, 0, 0.5], ["C", "8h", 0.1, 0.6985, 0]], "relaxed_in": "r²SCAN", "starting_structure": "a guess, made by putting other elements into another crystal's structure, and relaxing or resizing it with learned potentials"}, "values": {"highest_mode_slope_cm-1_per_GPa": 3.1, "highest_mode_gruneisen_parameter": 1.23, "least_gruneisen_parameter_of_modes_from_50_cm-1": 1.23, "modes": [{"frequency_cm-1": 209, "symmetry": "Au", "allowed_in": "infrared", "gruneisen_parameter": 1.57, "slope_cm-1_per_GPa": 1.2, "kinetic_energy_and_motion": "Ta 57%, Ti 39%"}, {"frequency_cm-1": 215, "symmetry": "Eu", "allowed_in": "infrared", "gruneisen_parameter": 1.96, "slope_cm-1_per_GPa": 1.5, "kinetic_energy_and_motion": "Ta 52%, Ti 44%"}, {"frequency_cm-1": 286, "symmetry": "Ag", "allowed_in": "Raman", "gruneisen_parameter": 2.34, "slope_cm-1_per_GPa": 2.4, "kinetic_energy_and_motion": "Ti 99%"}, {"frequency_cm-1": 298, "symmetry": "Bg", "allowed_in": "Raman", "gruneisen_parameter": 2.01, "slope_cm-1_per_GPa": 2.1, "kinetic_energy_and_motion": "Ti 99%"}, {"frequency_cm-1": 302, "symmetry": "Eg", "allowed_in": "Raman", "gruneisen_parameter": 1.65, "slope_cm-1_per_GPa": 1.8, "kinetic_energy_and_motion": "Ti 100%"}, {"frequency_cm-1": 306, "symmetry": "Bu", "allowed_in": "neither Raman nor infrared", "gruneisen_parameter": 1.63, "slope_cm-1_per_GPa": 1.8, "kinetic_energy_and_motion": "Ti 100%"}, {"frequency_cm-1": 338, "symmetry": "Eu", "allowed_in": "infrared", "gruneisen_parameter": 1.71, "slope_cm-1_per_GPa": 2.1, "kinetic_energy_and_motion": "Ti 94%"}, {"frequency_cm-1": 356, "symmetry": "Bg", "allowed_in": "Raman", "gruneisen_parameter": 1.72, "slope_cm-1_per_GPa": 2.2, "kinetic_energy_and_motion": "Ti 100%"}, {"frequency_cm-1": 363, "symmetry": "Ag", "allowed_in": "Raman", "gruneisen_parameter": 1.58, "slope_cm-1_per_GPa": 2.1, "kinetic_energy_and_motion": "Ti 100%"}, {"frequency_cm-1": 532, "symmetry": "Au", "allowed_in": "infrared", "gruneisen_parameter": 1.79, "slope_cm-1_per_GPa": 3.4, "kinetic_energy_and_motion": "C 83%, Ti 17%; stretches Ti–C"}, {"frequency_cm-1": 537, "symmetry": "Eu", "allowed_in": "infrared", "gruneisen_parameter": 1.85, "slope_cm-1_per_GPa": 3.6, "kinetic_energy_and_motion": "C 83%, Ti 16%; stretches Ti–C"}, {"frequency_cm-1": 557, "symmetry": "Eg", "allowed_in": "Raman", "gruneisen_parameter": 1.47, "slope_cm-1_per_GPa": 2.9, "kinetic_energy_and_motion": "C 100%; stretches Ti–C"}, {"frequency_cm-1": 558, "symmetry": "Bu", "allowed_in": "neither Raman nor infrared", "gruneisen_parameter": 1.46, "slope_cm-1_per_GPa": 2.9, "kinetic_energy_and_motion": "C 100%; stretches Ti–C"}, {"frequency_cm-1": 588, "symmetry": "Ag", "allowed_in": "Raman", "gruneisen_parameter": 1.32, "slope_cm-1_per_GPa": 2.8, "kinetic_energy_and_motion": "C 99%; stretches Ti–C"}, {"frequency_cm-1": 603, "symmetry": "Eu", "allowed_in": "infrared", "gruneisen_parameter": 1.29, "slope_cm-1_per_GPa": 2.8, "kinetic_energy_and_motion": "C 99%; stretches Ti–C"}, {"frequency_cm-1": 621, "symmetry": "Bg", "allowed_in": "Raman", "gruneisen_parameter": 1.23, "slope_cm-1_per_GPa": 2.7, "kinetic_energy_and_motion": "C 100%; stretches Ti–C"}, {"frequency_cm-1": 634, "symmetry": "Au", "allowed_in": "infrared", "gruneisen_parameter": 1.7, "slope_cm-1_per_GPa": 3.9, "kinetic_energy_and_motion": "C 99%; stretches Ta–C"}, {"frequency_cm-1": 651, "symmetry": "Eu", "allowed_in": "infrared", "gruneisen_parameter": 1.29, "slope_cm-1_per_GPa": 3.0, "kinetic_energy_and_motion": "C 100%; stretches Ti–C"}, {"frequency_cm-1": 663, "symmetry": "Bg", "allowed_in": "Raman", "gruneisen_parameter": 1.34, "slope_cm-1_per_GPa": 3.2, "kinetic_energy_and_motion": "C 100%"}, {"frequency_cm-1": 706, "symmetry": "Ag", "allowed_in": "Raman", "gruneisen_parameter": 1.23, "slope_cm-1_per_GPa": 3.1, "kinetic_energy_and_motion": "C 100%; stretches Ta–C and Ti–C"}], "bulk_modulus_GPa": 278, "percent_change_of_axes_for_1_percent_of_volume": {"a": 0.33, "c": 0.33}}, "ground_state": {"method": "r²SCAN", "program": "dft", "energy_above_hull_meV_per_atom": 0, "magnetic_order": "none"}, "notes_on_the_results": {"notes": ["If it's really a metal, free electrons largely hide the infrared lines.", "A separate calculation of its harmonic spectrum, by frozen waves, found no imaginary mode at its own wavevectors."]}, "run_times": {"this_property": ["r²SCAN relaxation in a fixed cell, 5 runs (10 atoms, 864 k-points): from 4 s (1 step) to 17 s (3 steps) on 16 vCPUs, summing to 57 s.", "r²SCAN DFPT Γ-point phonons with their ground state, 3 runs (10 atoms, 864 k-points): 6.3 to 14 min each on 16 vCPUs, summing to 28 min.", "Together these used 7.8 vCPU-hours."]}}